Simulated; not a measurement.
{"formula": "Ni21Ge2B6", "space_group": "Fm-3m", "property": "vacancy", "of": {"defect": "B vacancy", "charge": 0}, "method": {"name": "r²SCAN supercell, relaxed in a fixed cell", "program": "dft", "known_error": "In 25 pure metals the vacancy's energy was 0.3 eV from the measured one on average and up to 1.1 eV off; no alloy or metallic compound was checked, and of magnetic compounds only two oxides, whose O vacancies were 0.3 and 0.9 eV too high."}, "notes": ["It is in a ferromagnetic supercell of 116 atoms that repeats every 10.4 Å.", "In the compound the chemical potential of B is at most its element's, and wherever it is lower, the vacancy costs less by as much.", "The remaining notes are on the crystal's structure and ground state.", "r²SCAN can give a metal moments that are too large, or that the real one lacks, and can choose the wrong order."], "values": {"formation_energy_with_its_atom_put_in_its_element_eV": 1.85, "the_same_with_no_atom_moved_eV": 1.92, "element_as": "α-rhombohedral B (space group R-3m)", "change_of_net_moment_muB": 0.8}, "structure": {"cell": {"a": 10.373}, "sites": [["Ni", "4a", 0, 0, 0], ["Ni", "32f", 0.3809, 0.3809, 0.3809], ["Ni", "48h", 0, 0.1683, 0.1683], ["Ge", "8c", 0.25, 0.25, 0.25], ["B", "24e", 0.2736, 0, 0]], "relaxed_in": "r²SCAN", "starting_structure": "a calculated one from the Materials Project"}, "ground_state": {"method": "r²SCAN", "program": "dft", "energy_above_hull_meV_per_atom": 0, "magnetic_order": "ferromagnetic"}, "notes_on_the_results": {"notes": ["Relaxing moves the nearest atoms: 8 Ni by 0.02 Å inwards.", "A learned potential (PET-OMat) gave DFT its first guess, and found no other low minimum by pushing the atoms around this vacancy."]}, "run_times": {"this_property": ["Choice of a supercell: 2 s on 16 vCPUs (AMD EPYC).", "The learned potential PET-OMat, relaxations of a supercell with a vacancy (115 atoms, 1 defect position): 53 s on 16 vCPUs (AMD EPYC).", "r²SCAN relaxation in a fixed cell, 2 runs (3×3×3 k-mesh, spin-polarised, 4 steps): 1.9 min (116 atoms) and 2.3 min (115 atoms) on 16 vCPUs (AMD EPYC).", "r²SCAN single point, 3 runs (spin-polarised): from 26 s (29 atoms, 8×8×8 k-mesh) to 6.8 min (115 atoms, 128 k-points) on 16 vCPUs, summing to 8.9 min.", "r²SCAN single point (29 atoms, 108 k-points, spin-polarised): 58 s on 4 vCPUs (Intel Xeon).", "Together these used 3.8 vCPU-hours.", "Its runs, timed or not, include those on the perfect crystal, but not any shared ones behind its element's energy."]}}